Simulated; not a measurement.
{"formula": "GaSe", "space_group": "P6_3mc", "property": "shifts of the vibrations at Γ with pressure", "method": {"name": "harmonic modes at Γ, from force constants by displacements in r²SCAN+rVV10, in cells with 2% less and more volume, with the shape and atoms relaxed", "program": "The DFT code, with our own scripts for the modes and their slopes", "known_error": "In our tests on 14 insulators without moments, half of 62 measured slopes, all under 10 cm⁻¹ per GPa, were met within 0.4, and nine in ten within 1.1."}, "notes": ["A Grüneisen parameter is −d ln ν/d ln V, and a slope is that times the frequency over the bulk modulus, both at zero pressure and 0 K.", "Under 50 cm⁻¹ neither a Grüneisen parameter nor a slope counts as a value, since a small error in the forces can change them much.", "In our tests, two codes' Grüneisen parameters differed by up to 0.15 for lines above 170 cm⁻¹, and mostly by up to 0.4 for those from 90 to 150, and none under 90 was compared. For a line near 90 cm⁻¹ that pressure softens fast, they were −5.9 and −4.4.", "Polar modes are taken at their transverse frequencies.", "The remaining notes are on the crystal's structure and ground state.", "The gap in r²SCAN+rVV10 is typically 20 to 30% too narrow, by our tests."], "caution": "Some of these results are doubtful; see the notes after them.", "values": {"highest_mode_slope_cm-1_per_GPa": 4.5, "highest_mode_gruneisen_parameter": 0.39, "least_gruneisen_parameter_of_modes_from_50_cm-1": -0.2, "modes": [{"frequency_cm-1": 13, "symmetry": "E2", "allowed_in": "Raman", "gruneisen_parameter": null, "slope_cm-1_per_GPa": null, "kinetic_energy_and_motion": "Se 53%, Ga 47%"}, {"frequency_cm-1": 35, "symmetry": "A1", "allowed_in": "Raman and infrared", "gruneisen_parameter": null, "slope_cm-1_per_GPa": null, "kinetic_energy_and_motion": "Se 52%, Ga 48%"}, {"frequency_cm-1": 57, "symmetry": "E1", "allowed_in": "Raman and infrared", "gruneisen_parameter": -0.2, "slope_cm-1_per_GPa": -0.5, "kinetic_energy_and_motion": "Se 53%, Ga 47%"}, {"frequency_cm-1": 129, "symmetry": "A1", "allowed_in": "Raman and infrared", "gruneisen_parameter": 0.5, "slope_cm-1_per_GPa": 2.2, "kinetic_energy_and_motion": "Se 85%, Ga 15%"}, {"frequency_cm-1": 135, "symmetry": "A1", "allowed_in": "Raman and infrared", "gruneisen_parameter": 1.1, "slope_cm-1_per_GPa": 5.9, "kinetic_energy_and_motion": "Se 85%, Ga 15%"}, {"frequency_cm-1": 214, "symmetry": "E1", "allowed_in": "Raman and infrared", "gruneisen_parameter": 0.53, "slope_cm-1_per_GPa": 4.3, "kinetic_energy_and_motion": "Ga 53%, Se 47%; stretches Ga–Se"}, {"frequency_cm-1": 239, "symmetry": "A1", "allowed_in": "Raman and infrared", "gruneisen_parameter": 0.23, "slope_cm-1_per_GPa": 2.1, "kinetic_energy_and_motion": "Ga 53%, Se 47%; stretches Ga–Se"}, {"frequency_cm-1": 247, "symmetry": "A1", "allowed_in": "Raman and infrared", "gruneisen_parameter": 0.34, "slope_cm-1_per_GPa": 3.2, "kinetic_energy_and_motion": "Ga 52%, Se 48%; stretches Ga–Se"}, {"frequency_cm-1": 309, "symmetry": "A1", "allowed_in": "Raman and infrared", "gruneisen_parameter": 0.38, "slope_cm-1_per_GPa": 4.5, "kinetic_energy_and_motion": "Ga 85%, Se 15%"}, {"frequency_cm-1": 310, "symmetry": "A1", "allowed_in": "Raman and infrared", "gruneisen_parameter": 0.39, "slope_cm-1_per_GPa": 4.5, "kinetic_energy_and_motion": "Ga 85%, Se 15%"}], "other_modes_as_cm-1_and_gruneisen_parameter": [[58, 0.1], [58, 0.1], [59, 0.3], [132, 0.8], [132, 0.8], [208, 0.47], [208, 0.48], [208, 0.51], [208, 0.51], [213, 0.48], [213, 0.48], [214, 0.53], [247, 0.32], [247, 0.33], [310, 0.38], [310, 0.39]], "bulk_modulus_GPa": 26, "percent_change_of_axes_for_1_percent_of_volume": {"a": 0.14, "c": 0.71}}, "measured": ["Measured on GaSe (P-6m2): bulk modulus 28.6 GPa (the Reuss average, which is a lower bound, from measured elastic constants).", "Measured on GaSe (P-6m2): bulk modulus 34 GPa (give or take 2, by compression)."], "structure": {"cell": {"a": 3.755, "c": 32.187}, "sites": [["Ga", "2a", 0, 0, 0], ["Ga", "2a", 0, 0, 0.0755], ["Ga", "2b", "1/3", "2/3", 0.2496], ["Ga", "2b", "1/3", "2/3", 0.3252], ["Se", "2a", 0, 0, 0.2137], ["Se", "2a", 0, 0, 0.3611], ["Se", "2b", "1/3", "2/3", 0.464], ["Se", "2b", "1/3", "2/3", 0.6115]], "relaxed_in": "r²SCAN+rVV10", "starting_structure": "a measured one from the Crystallography Open Database"}, "ground_state": {"method": "r²SCAN+rVV10", "program": "dft", "energy_above_hull_meV_per_atom": 0, "magnetic_order": "none"}, "notes_on_the_results": {"notes": ["The lowest frequency is too near zero to tell whether the crystal would distort, since for such a vibration a real one under 20 cm⁻¹ can't be told from an imaginary one.", "In its harmonic spectrum, by frozen waves, a mode at Γ or on the zone's boundary is too soft, beside the calculation's noise, to be sure of its frequency or that it's real."]}, "run_times": {"this_property": ["r²SCAN+rVV10 relaxation in a fixed cell, 5 runs (16 atoms, 200 k-points): from 18 s (1 step) to 79 s (5 steps) on 16 vCPUs (AMD EPYC), summing to 4.1 min.", "r²SCAN+rVV10 finite-difference Γ-point phonons with their ground state, 4 runs (16 atoms): from 4.4 min (64 k-points) to 14 min (338 k-points) on 16 vCPUs (AMD EPYC), summing to 35 min.", "Together these used 10 vCPU-hours."]}}